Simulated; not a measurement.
{"formula": "Ba2CaCu2ZnO6", "space_group": "P4/mmm", "property": "relaxed structure and formation energy", "method": {"name": "r²SCAN", "program": "dft", "known_error": "On oxides and halides in our tests, it missed measured formation enthalpies by 0.07 eV per atom and volumes by 1% on average. Its competing phases and elements may have used any of our builds. Put on one zero, their energies agreed within 0.13 meV per atom in nine of ten, but about one magnetic run in fifty ended in another state."}, "notes": ["A learned potential took the relaxation's first steps, and DFT finished it. No distortion of lower symmetry was looked for, except any that an order of spins or orbitals brings, so the crystal may be unstable against one.", "The hull is built from a list of measured and predicted phases of these elements, in the same method. Most of those were relaxed by a learned potential and then loosely by DFT, which in a few left the potential's cell as it was.", "In our tests the cohesive energies of 22 transition metals missed by 0.4 eV per atom on average, and a compound carries its elements' errors in proportion.", "A label such as O1 counts that element's sites, in the structure's order.", "Our list of phases has no other structure of this formula, so none was compared.", "Its gap is called direct or indirect in the zone of the magnetic cell, which is twice as large as the crystal's primitive cell and folds its bands.", "r²SCAN can choose the wrong magnetic order, or give one to a crystal that really has none."], "caution": "Some of these results are doubtful; see the notes after them.", "structure": {"cell": {"a": 3.861, "c": 12.456}, "sites": [["Ba", "2g", 0, 0, 0.2785], ["Ca", "1a", 0, 0, 0], ["Cu", "2h", 0.5, 0.5, 0.1201], ["Zn", "1d", 0.5, 0.5, 0.5], ["O", "2h", 0.5, 0.5, 0.3599], ["O", "4i", 0, 0.5, 0.1251]], "relaxed_in": "r²SCAN", "before_relaxation": {"source": "a calculated one from the Alexandria database", "space_group": "P4/mmm", "cell": {"a": 3.903, "c": 12.663}, "sites": [["Ba", "2g", 0, 0, 0.2782], ["Ca", "1a", 0, 0, 0], ["Cu", "2h", 0.5, 0.5, 0.1178], ["Zn", "1d", 0.5, 0.5, 0.5], ["O", "2h", 0.5, 0.5, 0.3598], ["O", "4i", 0, 0.5, 0.1248]]}}, "values": {"formation_energy_eV_per_atom": -1.993, "energy_above_hull_meV_per_atom": 59, "cohesive_energy_eV_per_atom": 4.7, "band_gap_eV": 0.3, "gap_is_direct": false, "least_direct_gap_eV": 1.18, "density_g_per_cm3": 5.4, "volume_Å3_per_atom": 15.47, "magnetic_order": "antiferromagnetic", "kind_of_order_is_decided_in_this_method": true, "net_moment_μB_per_formula_unit": 0.0, "dimensions_of_bonding": 3, "is_polar": false, "nearest_neighbours_Å": {"Zn–O": 1.75, "Cu–O": 1.93, "Ca–O": 2.48, "Ba–O": 2.72}, "neighbours": {"Ba": "8 O (4 at 2.72 and 4 at 2.91 Å)", "Ca": "8 O at 2.48 Å [CaO₈ cube]", "Cu": "4 O at 1.93 Å [CuO₄ square]", "Zn": "2 O at 1.75 Å (180° apart)", "O1": "1 Zn at 1.75 Å and 4 Ba at 2.91 Å", "O2": "2 Cu at 1.93 Å (176° apart), 2 Ca at 2.48 Å and 2 Ba at 2.72 Å"}, "shortest_distances_of_other_pairs_Å": {"Cu–Cu": 2.99, "Ca–Cu": 3.11, "Ba–Cu": 3.37, "Ba–Ca": 3.47, "Ba–Ba": 3.86, "Ca–Ca": 3.86, "Zn–Zn": 3.86, "Ba–Zn": 3.88}, "lowest_mixture_of_other_formulas": [{"formula": "BaCuO2", "space_group": "Cmcm", "share_of_atoms": 0.667, "formation_energy_eV_per_atom": -1.864, "structure_is_from": "the Materials Project"}, {"formula": "CaO", "space_group": "Fm-3m", "share_of_atoms": 0.167, "formation_energy_eV_per_atom": -3.219, "structure_is_from": "the Materials Project"}, {"formula": "ZnO", "space_group": "P6_3mc", "share_of_atoms": 0.167, "formation_energy_eV_per_atom": -1.636, "structure_is_from": "the Materials Project"}], "energy_above_that_mixture_meV_per_atom": 59}, "notes_on_the_results": {"notes": ["Through its 8 O, Ba shares faces with 4 Ba and 1 Ca, edges with 4 Cu, and corners with 4 Ba and 4 Ca. Through its 8 O, Ca shares faces with 2 Ba, edges with 4 Ca and 8 Cu, and corners with 8 Ba. Through its 4 O, Cu shares edges with 4 Ba and 4 Ca, and corners with 4 Cu (Cu–O–Cu 176°). That count leaves out Zn.", "The formation energy is relative to bcc Ba, fcc Ca, fcc Cu, hcp Zn and O₂ molecules.", "Without a U, the gap in r²SCAN of a compound with moments on an open d shell can be several times too narrow."]}, "run_times": {"relaxation_and_ground_state": ["The learned potential PET-MAD, first guess at the structure, which DFT may not use (12 atoms): 9 s on 4 vCPUs (AMD EPYC).", "r²SCAN single point, 14 runs: from 10 s (12 atoms, 144 k-points, light settings) to 33 s (24 atoms, 72 k-points, spin-polarised, light settings) on 4 vCPUs (AMD EPYC), summing to 5.0 min.", "r²SCAN single point, 9 runs (spin-polarised): from 14 s (24 atoms, 72 k-points, light settings) to 21 s (24 atoms, 100 k-points) on 16 vCPUs (AMD EPYC), summing to 2.4 min.", "r²SCAN relaxation, 4 runs (spin-polarised): from 16 s (12 atoms, 196 k-points, 6 steps) to 35 s (24 atoms, 100 k-points, 5 steps) on 16 vCPUs (AMD EPYC), summing to 89 s.", "r²SCAN single point with band energies, 2 runs (24 atoms, 100 k-points, spin-polarised): 16 s (bands at 27 k-points) and 29 s (bands at 60 k-points) on 16 vCPUs.", "Together these used 95 vCPU-minutes."]}}